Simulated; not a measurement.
{"formula": "CaSiN2", "space_group": "Pna2_1", "property": "Bader charges", "method": {"name": "r²SCAN, with Bader's analysis of the density", "program": "our DFT code", "known_error": "In our tests on over 100 crystals, our DFT code's and VASP's mean charges of an element differed by 0.01 e in the median, and by about 0.3 e at most, in perchlorates, where our DFT code's match a calculation with all the electrons."}, "notes": ["A Bader charge is not an oxidation state: in a salt it's usually smaller, and in an alloy it also counts how the atoms share the space.", "Our own script averages the atoms' charges, and gives any maximum of the density on a bond between two like atoms of a non-metal or metalloid to those atoms.", "The remaining notes are on the crystal's structure and ground state.", "The gap in r²SCAN is typically 20 to 30% too narrow, by our tests."], "values": {"mean_charges_e": {"Ca": 1.49, "Si": 3.16, "N": -2.32}, "mean_basin_volumes_Å3": {"Ca": 12.4, "Si": 3.3, "N": 16.9}}, "structure": {"cell": {"a": 5.264, "b": 7.29, "c": 5.165}, "sites": [["Ca", "4a", 0.0649, 0.1212, 0], ["Si", "4a", 0.0567, 0.6256, 0.028], ["N", "4a", 0.0138, 0.5728, 0.3553], ["N", "4a", 0.1233, 0.1776, 0.4657]], "relaxed_in": "r²SCAN", "starting_structure": "a guess, made by putting other elements into a known structure and scaling its cell"}, "ground_state": {"method": "r²SCAN", "program": "our DFT code", "energy_above_hull_meV_per_atom": 21, "magnetic_order": "none"}, "notes_on_the_results": {"notes": ["The remaining notes are on the crystal's structure and ground state.", "The crystal lies 21 meV per atom above another structure of this formula, one from our own calculations in space group P2_12_12_1.", "Another structure of this formula, a measured one (COD 4311197) in space group Pbca, lies 6 meV per atom below the crystal."]}, "run_times": {"this_property": ["Our DFT code, r²SCAN single point with Bader charges (16 atoms, 200 k-points): 25 s on 4 vCPUs (AMD EPYC)."]}}